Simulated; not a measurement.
{"property": "adsorption energy", "adsorbate": "SiH2I2", "adsorbate_name": "diiodosilane", "adsorbate_formula": "H2I2Si", "surface": "TiN(111), with a full layer of O in the places of the next N", "series": ["Adsorption of the disubstituted silanes, SiH2X2, on TiN(111), with a full layer of O in the places of the next N, changing the group X", "Adsorption of SiH2I2 on TiN(111), changing how the surface is ended"], "definition": "The energy of the slab with one adsorbate, less those of the relaxed clean slab and the free adsorbate, so that a negative one means binding. It has no zero-point, thermal or spin–orbit term.", "method": "Plane-wave PAW DFT, with a dipole correction and Gaussian smearing of 0.2 eV, extrapolated to none. r²SCAN+rVV10 relaxed the slabs at a cutoff of 570 eV with a shifted 2×2 mesh, and their energies are single points with a shifted 3×3 mesh. rev-vdW-DF2 and vdW-DF2 each relaxed the lowest structure and its references again, with no search of its own (so a looser form may be lower in it) and with the slab scaled to its own lattice, at 510 eV (570 for vdW-DF2). The free adsorbate is in a box, at Γ with 0.01 eV of smearing. The DFT code's cutoffs are the middle of a smooth edge, and its single points have its search for lower electronic states. The slab's runs have no spin.", "slab": "The slab was cut from the bulk crystal, with 7 atomic layers, of which 4 are Ti. The lowest 3 are held at the bulk's places. A held layer of O covers its back. Its cell has 48 Ti, 36 N and 24 O, and one adsorbate on one side, which is 1.08 per nm².", "search": "The learned potential PET-MAD with D3 and another learned potential proposed poses from 208 starts and 48 further moves. DFT took a few steps in 10 trials, and went on to relax 4. The search was for the whole molecule, and didn't look for its reactions, whose products may lie much lower. Starts were put in contact, so a barrier may lie between the gas and a structure here.", "known_errors": "This sort of face wasn't checked against measurements. On others r²SCAN+rVV10 mostly bound small adsorbates too strongly, with mean errors of 23% for atoms, radicals and CO on bare metals, 31% for other molecules there and 41% on bare conducting compounds. Against the RPA on its own structures, on Cu, Ru, Mo and TiN, r²SCAN+rVV10 bound molecules more strongly by 0.42 eV on average (44%, in 38 cases), and atoms and radicals by 0.45 eV (12%, in 17). rev-vdW-DF2 did so by 21% and 13%. In 70 random cases, two searches that were at least as thorough as this one differed by over 0.05 eV in five (by up to 1.2 eV, or about 50%), and in a sixth only one of them found a minimum with the molecule whole. So a lower structure is missed in a few per cent or more. In 25 cases, 1.3 to 2 times the area moved the energy by 0.02 eV on average (1%), and 0.19 at most. On ten metallic faces two more held layers moved CO's and O's energies by 0.06 eV on average (2%), and by 0.13 at most.", "notes": ["The full, ordered layer is an idealised ending."], "adsorption_energy_eV": {"r²SCAN+rVV10": -0.46, "rev-vdW-DF2": -0.41, "vdW-DF2": -0.46}, "agreement": "The 3 functionals agree on the sign. They span 0.05 eV, or 11% of r²SCAN+rVV10's value.", "in_r²SCAN+rVV10": {"geometry": {"about": "A bond here is a distance within 0.4 Å of the sum of two covalent radii, or 0.3 Å with H.", "binding": "No atom of it is within bonding distance of the surface, and it has no ordinary hydrogen bond.", "pair_that_comes_nearest_to_a_bond_ang": {"adsorbate I to surface Ti": 4.19}, "height_of_its_lowest_I_over_the_outermost_O_ang": 3.25, "its_most_changed_bonds_free_and_adsorbed_ang": {"I–Si": [[2.435, 2.438], [2.435, 2.438]], "Si–H": [[1.475, 1.477], [1.475, 1.476]]}, "largest_move_in_the_slab_but_for_H_ang": {"Ti": 0.01}, "shortest_distance_to_its_periodic_images_ang": 7.0}, "parts_of_the_energy_eV": {"straining_the_slab": 0.0, "straining_the_adsorbate": 0.0, "joining_the_two_in_those_shapes": -0.46}, "rVV10's_term_within_the_whole_eV": -0.37, "bader_charges_e": {"net_on_the_adsorbate's_atoms": 0.05}, "dipole_of_the_free_adsorbate_debye": 0.78, "work_function_clean_and_covered_eV": [5.64, 5.55], "d_band_centre_of_the_clean_site_from_the_fermi_level_eV": {"Ti": 0.69}, "vibrations": {"about": "Harmonic and unscaled. The slab is fixed. Modes against the surface are rough, and those under 100 cm⁻¹ aren't listed.", "free_per_cm": [2261, 2242, 929, 792, 664, 497, 395, 326], "adsorbed_per_cm": [2261, 2240, 925, 779, 658, 497, 389, 324], "change_of_zero_point_energy_on_adsorption_eV": 0.01}, "structure": {"about": "In Å, from the slab's nearest atom, with z along the outward normal.", "cell_ang": [[10.347, 0.0, 0.0], [-5.174, 8.961, 0.0], [0.0, 0.0, 30.0]], "adsorbate": ["Si 1.39 2.28 3.44", "H 0.85 1.44 2.35", "H 1.04 1.74 4.77", "I 0.43 4.52 3.25", "I 3.82 2.33 3.26"], "nearest_atoms_of_the_slab": ["O 0.00 0.00 0.00", "O 2.58 1.49 -0.01", "O 0.00 2.98 0.00", "Ti 0.87 1.50 -0.94", "O 0.00 5.98 0.00", "O 5.18 2.99 -0.01", "O 2.59 4.48 0.00", "O 2.59 -1.49 0.00", "O -2.58 1.49 0.00", "Ti 0.87 4.49 -0.92"]}}, "as_the_other_functionals_relaxed_it": {"rev-vdW-DF2": {"lattice_longer_by_percent": 0.1, "distance_from_its_I_to_Ti_ang": 4.23}, "vdW-DF2": {"lattice_longer_by_percent": 2.5, "distance_from_its_I_to_Ti_ang": 4.17}}, "orbital_levels_from_the_vacuum_eV": {"about": "An empty level within 1.2 eV of the vacuum is left out.", "r²SCAN+rVV10": {"free_adsorbate": {"highest_filled": -6.93, "lowest_empty": -2.03}}}, "runs_below": "They are those on the slab with its adsorbate, and any that ran out of memory. The references' had like inputs, and are left out with their warnings. The first steps were stopped after six on purpose, which the DFT code can call a failure.", "run_times": ["relaxations with a learned potential, and not DFT (113 atoms): 20 s on one shared H100.", "search for poses with the learned potential PET-MAD-S 1.6.0 and D3 (113 atoms): 1,046 s on 16 vCPUs (AMD EPYC).", "r²SCAN+rVV10 first steps from several poses in the DFT code, 3 runs (113 atoms): 465 to 1,146 s each on 8 vCPUs (AMD EPYC, Intel Xeon).", "r²SCAN+rVV10 relaxation, 2 runs (113 atoms): 189 to 267 s each on 8 vCPUs (AMD EPYC, Intel Xeon).", "r²SCAN+rVV10 forces at displaced structures, for vibrations, in the DFT code (113 atoms): 1,748 s on 8 vCPUs (AMD EPYC).", "run in the DFT code that needed more memory, 2 runs: 558 to 1,832 s each on 8 vCPUs (AMD EPYC, Intel Xeon).", "r²SCAN+rVV10 single point (113 atoms): 435 s on 16 vCPUs (Intel Xeon).", "r²SCAN+rVV10 single point, 2 runs (113 atoms): 428 to 1,091 s each on 8 vCPUs (AMD EPYC, Intel Xeon).", "rev-vdW-DF2 relaxation (113 atoms): 278 s on 8 vCPUs (AMD EPYC).", "rev-vdW-DF2 single point (113 atoms): 330 s on 8 vCPUs (Intel Xeon).", "vdW-DF2 relaxation (113 atoms): 1,461 s on 8 vCPUs (Intel Xeon).", "vdW-DF2 single point (113 atoms): 123 s on 8 vCPUs (AMD EPYC)."]}